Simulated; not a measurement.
{"formula": "ScRuGa2", "space_group": "P2_1/m", "property": "optical response and colour of a metal", "method": {"name": "r²SCAN", "program": "dft", "known_error": "In our tests on 21 metals, its reflectance near 633 nm missed the measured one by 4 percentage points in the median, but by 19 to 28 in copper, TiN and AuAl₂, and in an earlier test by 38 in VN."}, "notes": ["The spectrum is that of independent particles, without local fields or spin–orbit coupling. The free electrons' damping isn't calculated, but taken as 0.1 eV. The transitions between bands are smeared by 0.1 eV, and their lifetimes, which would smooth peaks and dips, are left out.", "A reflectance is a flat surface's at normal incidence, and the colour is that of its mirror reflection in daylight. They and ε are means over polarisations. The film is free-standing and has that mean ε, and the sunlight is AM1.5G. The sphere is far smaller than the wavelength, and a value for a range is a mean over photon energy.", "The lowest plasmon is taken as the first energy at which ε₁ rises through zero with an ε₂ under 2, or under 5 if that zero is sharp. The strongest peak of energy loss can lie far higher. Over 8 eV ε₁ often grazes zero, so the plasmon can be many eV wide, and another zero could have counted. Its energy hasn't been tested against measurement."], "structure": {"cell": {"a": 4.375, "b": 6.071, "c": 5.165, "beta": 107.34}, "sites": [["Sc", "2e", 0.0541, 0.25, 0.1491], ["Ru", "2e", 0.8761, 0.25, 0.6028], ["Ga", "4f", 0.4149, 0.0451, 0.7318]], "relaxed_in": "r²SCAN", "starting_structure": "a calculated one from the Alexandria database"}, "values": {"unscreened_plasma_energy_of_free_electrons_eV": 3.53, "least_unscreened_plasma_energy_over_polarisations_eV": 3.17, "polarisation_of_plasmon_and_onset": "in the direction in which the crystal conducts best", "lowest_plasmon_eV": 16.94, "interband_onset_eV": null, "reflectance_percent": {"450 nm": 48, "550 nm": 51, "633 nm": 54, "650 nm": 55}, "permittivity_at_633_nm": {"ε1": 3.3, "ε2": 23}, "interband_ε2": {"0.5 eV": 30, "0.75 eV": 29, "1 eV": 32, "1.25 eV": 26, "1.5 eV": 23, "2 eV": 22, "3 eV": 16, "5 eV": 9.1}, "colour_CIELAB": {"L*": 77, "a*": 1, "b*": 3, "C*": 3}, "sunlight_absorbed_by_an_opaque_piece_percent": 46, "daylight_through_a_10_nm_film_percent": 23, "width_of_hyperbolic_range_eV": 0.0, "absorption_of_a_small_sphere_in_water_um2_per_um3": {"400 to 700 nm": 13, "700 to 1350 nm": 4.5}, "mean_interband_ε2_from_800_to_2500_nm": 28}, "ground_state": {"method": "r²SCAN", "program": "dft", "energy_above_hull_meV_per_atom": 24, "magnetic_order": "none"}, "notes_on_the_results": {"notes": ["The free electrons' plasma energy is 3.53 eV (4.0 at 17° from a, 3.3 at 35° from c and 3.2 along b). The plasmon is given for light polarised in the direction in which the crystal conducts best. That polarisation's ε₁ first rises through zero at 0.70 eV, but with an ε₂ of 38 that is too damped to count as a plasmon. The lowest zero that is sharp, or has little loss, is the plasmon at 16.94 eV.", "For light polarised in the direction in which the crystal conducts best, the ε₂ of the transitions between bands is already over 1 at 0.3 eV, the lowest energy that is looked at, so no onset is given. A clear window, in which it stays under 1 just above the plasmon, is looked for only where the plasmon lies under 5 eV.", "At 633 nm, by axis, ε is −2.2 + 22i at 15° from a, 2.4 + 23i along b and 9.6 + 24i at 32° from c. Depending on the polarisation, the reflectance runs from 53 to 56%, a contrast of 3 points.", "The absorption of a small sphere of it in water has no strong, clear peak between 0.5 and 5 eV, but rises to 55 μm² per μm³ by 5 eV. The sphere's plasmon needs ε₁ near −3.5 and a small ε₂.", "From 2.67 eV to 3.73 eV, ε₁ is negative for one polarisation and positive for another, and that is the widest of several such stretches. But to count as hyperbolic it has to be larger in size than ε₂ in both, and no such range is 0.05 eV wide. Within that stretch it comes nearest at 2.96 eV, where ε is −2.2 + 17i at 17° from c and 7.6 + 16i at 34° from a."]}, "run_times": {"this_property": ["r²SCAN single point with independent-particle optics (8 atoms, 448 k-points, 60 empty bands): 58 min on 4 vCPUs (AMD EPYC)."]}}